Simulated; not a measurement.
{"formula": "(C3H6O)(Br2)", "space_group": "C2/c", "property": "effective masses", "method": {"name": "r²SCAN+rVV10 without spin–orbit coupling or phonons, as the bare bands' conductivity masses, averaged over each edge's carriers at 300 K", "program": "The DFT code and BoltzTraP2 26.3.1", "known_error": "We have no test on crystals of molecules, whose masses depend strongly on the functional, and whose real carriers often hop as small polarons."}, "notes": ["A carrier's mass is the harmonic mean over directions.", "The distance to the next band is the least at one k-point, among the states within 0.1 eV of the edge.", "Values are capped at 50 mₑ. A heavier mass is only rough, and the interpolation's noise can make it far too light.", "Coordinates of k are in the reciprocal axes of the conventional cell.", "The remaining notes are on the crystal's structure and ground state.", "In a crystal of molecules, the gap in r²SCAN+rVV10 was typically 35 to 45% narrower than by G₀W₀ in our tests."], "values": {"electron_mass_mₑ": 2.1, "electron_masses_by_direction_mₑ": {"along [101]": 0.71, "at 22° from [10−1]": "over 50", "along b": "over 50"}, "electron_density_of_states_mass_mₑ": 9.2, "effective_density_of_conduction_states_at_300_K_per_cm3": 6.9e+20, "conduction_bottom_at": "near k = (0.3, 0, −0.32)", "distance_to_the_next_conduction_band_eV": 0.35, "hole_mass_mₑ": 2.2, "hole_masses_by_direction_mₑ": {"along [101]": 0.88, "along b": 4.9, "at 23° from [10−1]": 31}, "hole_density_of_states_mass_mₑ": 5.3, "effective_density_of_valence_states_at_300_K_per_cm3": 3e+20, "valence_top_at": "zone-boundary point k = (1, 0, 0)", "distance_to_the_next_valence_band_eV": 0.04}, "structure": {"cell": {"a": 7.605, "b": 7.216, "c": 11.429, "beta": 101.01}, "sites": [["C", "4e", 0, 0.2234, 0.25], ["C", "8f", 0.1292, 0.33, 0.3398], ["H", "8f", 0.0603, 0.3671, 0.4124], ["H", "8f", 0.1676, 0.4592, 0.3021], ["H", "8f", 0.2467, 0.2474, 0.3762], ["O", "4e", 0, 0.0529, 0.25], ["Br", "8f", 0.1718, 0.1538, 0.9239]], "relaxed_in": "r²SCAN+rVV10", "starting_structure": "a measured one, of the deuterated compound, from the Crystallography Open Database"}, "ground_state": {"method": "r²SCAN+rVV10", "program": "dft", "energy_above_hull_meV_per_atom": 156, "magnetic_order": "none"}, "notes_on_the_results": {"notes": ["Electrons, whose edge lies at a point near k = (0.3, 0, −0.32): 0.71 mₑ along [101], 55 at 22° from [10−1] and 57 along b, with a harmonic mean of 2.07. Their density-of-states mass, with all bands and valleys, is 9.15 mₑ. At the edge's own wavevector, the next band lies 0.54 eV higher. Among the states within 0.1 eV of the edge, that vertical distance falls to about 0.35 eV.", "The remaining notes are on the crystal's structure and ground state.", "Its volume ends 6% smaller than in the measured structure from which it began. The calculation leaves out thermal and zero-point expansion."]}, "run_times": {"this_property": ["r²SCAN+rVV10 single point with band energies, 5 runs (24 atoms, 30 k-points): from 6 s (bands at 55 k-points) to 16 s (bands at 320 k-points) on 16 vCPUs (AMD EPYC), summing to 60 s.", "r²SCAN+rVV10 single point with band energies (24 atoms, 30 k-points, bands at 1 k-point): 6 s on 4 vCPUs (Intel Xeon).", "BoltzTraP2, band interpolation and Boltzmann transport (24 atoms, 6 bands, 572 irreducible k-points): 11 s on 4 vCPUs (Intel Xeon).", "Together these used 17 vCPU-minutes."]}}